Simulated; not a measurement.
{"formula": "NaAlSn2F8", "space_group": "P-1", "property": "effective masses", "method": {"name": "r²SCAN without spin–orbit coupling or phonons, as the bare bands' conductivity masses, averaged over each edge's carriers at 300 K", "program": "The DFT code and BoltzTraP2 26.3.1", "known_error": "We have no test on bands as narrow as its holes', whose masses depend strongly on the functional, and whose real carriers often hop as small polarons, while in our tests the electrons' masses of 12 semiconductors were 8% off HSE06's."}, "notes": ["A carrier's mass is the harmonic mean over directions.", "The distance to the next band is the least at one k-point, among the states within 0.1 eV of the edge.", "Coordinates of k are in the reciprocal axes of the conventional cell.", "The remaining notes are on the crystal's structure and ground state.", "The gap of a halide in r²SCAN is typically 25 to 35% too narrow, by our tests."], "caution": "The crystal's structure or ground state is in some doubt; see the notes after the results.", "structure": {"cell": {"a": 5.38, "b": 5.315, "c": 7.484, "alpha": 111.18, "beta": 113.98, "gamma": 79.19}, "sites": [["Na", "1a", 0, 0, 0], ["Al", "1b", 0, 0, 0.5], ["Sn", "2i", 0.5576, 0.526, 0.7833], ["F", "2i", 0.3132, 0.1976, 0.6238], ["F", "2i", 0.2049, 0.7156, 0.5733], ["F", "2i", 0.0584, -0.1235, 0.2646], ["F", "2i", 0.3144, 0.6808, 0.9682]], "relaxed_in": "r²SCAN", "starting_structure": "a calculated one from the Alexandria database"}, "values": {"electron_mass_mₑ": 1.2, "electron_masses_by_direction_mₑ": {"at 10° from the normal to the ac plane": 0.8, "at 12° from [10−1]": 1.2, "at 13° from [101]": 2.6}, "electron_density_of_states_mass_mₑ": 1.6, "effective_density_of_conduction_states_at_300_K_per_cm3": 5.2e+19, "conduction_bottom_at": "zone-boundary point k = (0, 0.5, 0)", "distance_to_the_next_conduction_band_eV": 0.34, "hole_mass_mₑ": 5.1, "hole_masses_by_direction_mₑ": {"at 6° from c": 2.2, "at 20° from the normal to the bc plane": 9.1, "at 24° from the normal to the ac plane": 28}, "hole_density_of_states_mass_mₑ": 11, "effective_density_of_valence_states_at_300_K_per_cm3": 8.9e+20, "valence_top_at": "near k = (0.23, 0.51, −0.17)", "distance_to_the_next_valence_band_eV": 0.38}, "ground_state": {"method": "r²SCAN", "program": "dft", "energy_above_hull_meV_per_atom": 52, "magnetic_order": "none"}, "notes_on_the_results": {"notes": ["The remaining notes are on the crystal's structure and ground state.", "The crystal's relaxation moved far from the starting structure."]}, "run_times": {"this_property": ["r²SCAN single point with band energies, 5 runs (12 atoms, 60 k-points): from 7 s (bands at 260 k-points) to 14 s (bands at 320 k-points) on 16 vCPUs (Intel Xeon), summing to 56 s.", "r²SCAN single point with band energies (12 atoms, 60 k-points, bands at 1 k-point): 18 s on 4 vCPUs (Intel Xeon).", "BoltzTraP2, band interpolation and Boltzmann transport (12 atoms, 4 bands, 658 irreducible k-points): 11 s on 4 vCPUs (AMD EPYC).", "Together these used 17 vCPU-minutes."]}}